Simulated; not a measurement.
{"formula": "Sc2Mg3Zn3", "space_group": "R3m", "property": "orbital make-up of the electronic states", "method": {"name": "r²SCAN, with Löwdin's projections of the states", "program": "our DFT code", "known_error": "In our tests on 61 crystals, our DFT code and VASP agreed within 0.05 eV on a centre and 1 point on a share nine times in ten, but another choice of orbitals often changes a share by 10 to 60% of itself, and typically moves a centre by 0.1 eV, or by 0.3 for an early metal's d and 0.7 for a metal's p."}, "notes": ["Our DFT code projects the states on free atoms' orbitals, made orthogonal by Löwdin's method, and our own script averages over energy, so counts and shares are approximate.", "A shell's centre is the mean energy of the middle 80% of its filled states, over all its element's atoms, and its marks are the means around their 10% and 90% points. Its count includes its share of the bonds, so a formally empty shell has one too.", "In our tests against measurement (in arXiv:1505.05245 and arXiv:2007.11150), r²SCAN put the d states of Zn and Cd 1.6 to 3.2 eV too high.", "Energies are from the Fermi level, and states are counted down to −17 eV. A shell may have gaps between its marks, so its centre is a mean and needn't be a level. Weight in a distant band can pull a mark far out, and the centre too.", "Densities of states are of both spins, and are converged to about 5%, except beside narrow peaks and in dips. Those at the Fermi level are averaged over about 0.1 eV, so beside a steep edge they take in its tail.", "The d shell of Sc is wide enough to take in part of the neighbours' states, so its weight in the filled states and at the Fermi level can be too high."], "caution": "Some of these results are doubtful; see the notes after them.", "structure": {"cell": {"a": 4.712, "c": 23.139}, "sites": [["Sc", "3a", 0, 0, 0], ["Sc", "3a", 0, 0, 0.4843], ["Mg", "3a", 0, 0, 0.2375], ["Mg", "3a", 0, 0, 0.6153], ["Mg", "3a", 0, 0, 0.7445], ["Zn", "3a", 0, 0, 0.1186], ["Zn", "3a", 0, 0, 0.3609], ["Zn", "3a", 0, 0, 0.8712]], "relaxed_in": "r²SCAN", "starting_structure": "a calculated one from the Alexandria database"}, "values": {"filled_shells": {"Sc 3d": {"electrons_per_atom": 2.5, "centre_eV": -1.59, "lower_mark_eV": -4.3, "upper_mark_eV": -0.4}, "Zn 3d": {"electrons_per_atom": 10.0, "centre_eV": -7.46, "lower_mark_eV": -7.6, "upper_mark_eV": -7.3}}, "states_at_the_fermi_level_per_eV_per_atom": 0.37, "mean_states_per_eV_per_atom_in_ranges_from_the_fermi_level": {"−1.5 to 0 eV": 0.5, "−0.3 to 0 eV": 0.31, "0 to 0.3 eV": 0.45, "0 to 1.5 eV": 0.55}, "shares_at_the_fermi_level_percent": {"Sc 3d": 54, "Zn 3d": 1, "the rest": 45}, "states_at_the_fermi_level_per_eV_per_atom_of_its_element": {"Sc 3d": 0.8, "Zn 3d": 0.008}}, "ground_state": {"method": "r²SCAN", "program": "our DFT code", "energy_above_hull_meV_per_atom": 23, "magnetic_order": "none"}, "notes_on_the_results": {"notes": ["Within 1.5 eV of the Fermi level the density of states, per eV and atom and averaged over about 0.1 eV, is highest (1.46) at the upper end of that range. Within 1.5 eV of the Fermi level it is lowest (0.24) at +0.55 eV.", "The rest of the states lies in shells that aren't named, such as most elements' outer s, or in no orbital, as between the atoms. At the Fermi level it is so large that the named shells are a poor description. Most metals' empty p shells aren't projected on, so their neighbours' counts and shares take in part of that weight."]}, "run_times": {"this_property": ["Our DFT code, r²SCAN single point with density of states (8 atoms, 9×9×9 k-mesh, 16×16×16 k-mesh for the density of states): 39 s on 16 vCPUs (AMD EPYC)."]}}